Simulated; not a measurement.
{"formula": "ScIn2CrO6", "space_group": "R3", "property": "infrared spectrum", "method": {"name": "r²SCAN+U (U = 1 eV on Cr), from the harmonic vibrations at Γ and the Born charges, with those charges from Berry phases, and with the electronic permittivity in HSE06", "program": "dft", "known_error": "In our tests of r²SCAN on 200 measured infrared and Raman lines of 41 crystals, half of the frequencies were within 1.6% and nine in ten within 7%, soft ones worst, but no intensity was compared with a measurement; none of those tests was on a magnet."}, "notes": ["In our tests HSE06's electronic permittivity was 5% below the measured one in MnO, and 7 to 25% below PBEsol+U's in four oxides.", "By symmetry, the optical modes are 9A + 9E, seen in both Raman and infrared spectra.", "Only a few kinds of bond are examined in naming a mode's motion, so it may also stretch others.", "The magnetic order has less symmetry than the atoms, and the modes are averaged over its domains, so any splitting that it causes is left out.", "The lines are at their harmonic, transverse frequencies. Stability away from Γ wasn't calculated. Intensities are areas, averaged over directions and for a mole of the formula as it's written. A relative one has the largest as 100. Brackets give the direction of the field that is absorbed. Only the main shares of the kinetic energy are given.", "The remaining notes are on the crystal's structure and ground state.", "In our tests on oxides, the gap in r²SCAN with a U missed measured ones by 0.5 eV on average, and was about as often too wide as too narrow.", "r²SCAN+U can choose the wrong magnetic order, or give one to a crystal that really has none."], "caution": "Some of these results are doubtful; see the notes after them.", "values": {"infrared_active_lines": 18, "strongest_line_cm-1": 428, "its_intensity_km_per_mol": 2130, "total_intensity_km_per_mol": 8808, "highest_polar_longitudinal_frequency_cm-1": 689, "lines": [{"frequency_cm-1": 145, "symmetry": "A (∥ c)", "relative_intensity": 0, "raman_active": true, "kinetic_energy": "In 87%"}, {"frequency_cm-1": 179, "symmetry": "E (⊥ c)", "relative_intensity": 0, "raman_active": true, "kinetic_energy": "In 91%"}, {"frequency_cm-1": 198, "symmetry": "A (∥ c)", "relative_intensity": 13, "raman_active": true, "kinetic_energy": "In 44%, O 26%, Cr 20%"}, {"frequency_cm-1": 234, "symmetry": "E (⊥ c)", "relative_intensity": 8, "raman_active": true, "kinetic_energy": "In 36%, Sc 25%, Cr 21%"}, {"frequency_cm-1": 278, "symmetry": "E (⊥ c)", "relative_intensity": 9, "raman_active": true, "kinetic_energy": "O 85%"}, {"frequency_cm-1": 303, "symmetry": "A (∥ c)", "relative_intensity": 51, "raman_active": true, "kinetic_energy": "Sc 55%, O 39%"}, {"frequency_cm-1": 305, "symmetry": "E (⊥ c)", "relative_intensity": 44, "raman_active": true, "kinetic_energy": "O 62%, Sc 32%"}, {"frequency_cm-1": 345, "symmetry": "E (⊥ c)", "relative_intensity": 2, "raman_active": true, "kinetic_energy": "O 45%, Cr 37%"}, {"frequency_cm-1": 374, "symmetry": "A (∥ c)", "relative_intensity": 10, "raman_active": true, "kinetic_energy": "Cr 49%, O 33%"}, {"frequency_cm-1": 392, "symmetry": "A (∥ c)", "relative_intensity": 0, "raman_active": true, "kinetic_energy": "O 89%"}, {"frequency_cm-1": 428, "symmetry": "E (⊥ c)", "relative_intensity": 100, "raman_active": true, "kinetic_energy": "O 82%"}, {"frequency_cm-1": 452, "symmetry": "E (⊥ c)", "relative_intensity": 94, "raman_active": true, "kinetic_energy": "O 87%", "motion": "stretches Cr–O"}, {"frequency_cm-1": 474, "symmetry": "A (∥ c)", "relative_intensity": 60, "raman_active": true, "kinetic_energy": "O 92%", "motion": "stretches Cr–O and Sc–O"}, {"frequency_cm-1": 493, "symmetry": "A (∥ c)", "relative_intensity": 0, "raman_active": true, "kinetic_energy": "O 98%"}, {"frequency_cm-1": 519, "symmetry": "E (⊥ c)", "relative_intensity": 20, "raman_active": true, "kinetic_energy": "O 96%"}, {"frequency_cm-1": 566, "symmetry": "A (∥ c)", "relative_intensity": 0, "raman_active": true, "kinetic_energy": "O 100%"}, {"frequency_cm-1": 573, "symmetry": "E (⊥ c)", "relative_intensity": 0, "raman_active": true, "kinetic_energy": "O 97%"}, {"frequency_cm-1": 651, "symmetry": "A (∥ c)", "relative_intensity": 0, "raman_active": true, "kinetic_energy": "O 100%", "motion": "stretches Cr–O and Sc–O"}]}, "structure": {"cell": {"a": 5.332, "c": 14.174}, "sites": [["Sc", "3a", 0, 0, 0], ["In", "3a", 0, 0, 0.2127], ["In", "3a", 0, 0, 0.7185], ["Cr", "3a", 0, 0, 0.5075], ["O", "9b", 0.0116, 0.6329, 0.7696], ["O", "9b", 0.0216, 0.3021, 0.5993]], "relaxed_in": "r²SCAN+U (U = 1 eV on Cr)", "starting_structure": "a calculated one from the Alexandria database"}, "ground_state": {"method": "r²SCAN+U", "program": "dft", "energy_above_hull_meV_per_atom": 54, "magnetic_order": "antiferromagnetic"}, "notes_on_the_results": {"notes": ["The second strongest line, at 452 cm⁻¹, is 94% as strong as the strongest, so a small error could make them change places.", "The Born charges, as means over directions and each element's atoms, are 4.09 for Sc, 3.37 for In, 3.27 for Cr and −2.35 for O. A line's dipole needn't follow from the mean Born charges, since their principal values run from −3.26 to −1.60 for O."]}, "run_times": {"this_property": ["r²SCAN+U finite-difference Γ-point phonons with their ground state (20 atoms, 64 k-points, spin-polarised): 20 min on 16 vCPUs (Intel Xeon).", "r²SCAN+U single point with Berry-phase polarisation, 61 runs (20 atoms, 120 k-points, spin-polarised): 18 to 91 s each on 16 vCPUs, summing to 55 min.", "HSE06 single point (20 atoms, 24 k-points, spin-polarised): 73 s on 16 vCPUs (Intel Xeon).", "HSE06 DFPT permittivity and Born charges with their ground state (20 atoms, 24 k-points, further k-points of its own for the field's response, spin-polarised): 14 min on 32 vCPUs (Intel Xeon).", "Together these used 28 vCPU-hours."]}}